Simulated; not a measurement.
{"formula": "VO", "space_group": "Pmmn", "property": "effective masses", "method": {"name": "r²SCAN+U without spin–orbit coupling or phonons, as the bare bands' conductivity masses, averaged over each edge's carriers at 300 K", "program": "The DFT code and BoltzTraP2 26.3.1"}, "notes": ["A carrier's mass is the harmonic mean over directions.", "The distance to the next band is the least at one k-point, among the states within 0.1 eV of the edge.", "The moments are held in their order, which a real crystal may have lost at 300 K. Another order, even of nearly the same energy, can halve or double a heavy mass.", "These masses can depend strongly on the U, and with the same U two codes differed by a quarter in one of our tests. Real carriers in such a crystal may hop as small polarons, which are left out.", "The remaining notes are on the crystal's structure and ground state.", "A non-collinear magnetic order, of which none was calculated, may be lower.", "In our tests on oxides, the gap in r²SCAN with a U missed measured ones by 0.5 eV on average, and was about as often too wide as too narrow.", "r²SCAN+U can choose the wrong magnetic order, or give one to a crystal that really has none."], "caution": "Some of these results are doubtful; see the notes after them.", "structure": {"origin_choice": 2, "cell": {"a": 3.149, "b": 4.299, "c": 2.958}, "sites": [["V", "2a", 0.25, 0.25, 0.2146], ["O", "2b", 0.25, 0.75, 0.2818]], "relaxed_in": "r²SCAN+U (U = 1 eV on V)", "starting_structure": "a calculated one from the Materials Project"}, "values": {"electron_mass_mₑ": 0.74, "electron_masses_by_direction_mₑ": {"along b": 0.28, "along a": 3.7, "along c": 5.2}, "electron_density_of_states_mass_mₑ": 1.6, "effective_density_of_conduction_states_at_300_K_per_cm3": 5.2e+19, "distance_to_the_next_conduction_band_of_its_spin_eV": 0.06, "hole_mass_mₑ": 4.2, "hole_masses_by_direction_mₑ": {"along b": 2.7, "along a": 3.1, "along c": 37}, "hole_density_of_states_mass_mₑ": 12, "effective_density_of_valence_states_at_300_K_per_cm3": 1e+21, "distance_to_the_next_valence_band_of_its_spin_eV": 0.0}, "ground_state": {"method": "r²SCAN+U", "program": "dft", "energy_above_hull_meV_per_atom": 0, "magnetic_order": "antiferromagnetic"}, "notes_on_the_results": {"notes": ["The magnetic cell is twice as large as the crystal's primitive cell. That folds the bands, so the next band can be the same one, brought from another wavevector.", "The remaining notes are on the crystal's structure and ground state.", "The crystal's relaxation began in space group C2/m with 4 atoms in the primitive cell, and ended within 0.03 Å of the higher symmetry of space group Pmmn.", "The lowest calculated mixture of competing phases rests on the fitted energy of V, with which that metal's compounds are usually off by 0.1 eV for each of its atoms, and seldom by over 0.3. Alloys and other metal-rich compounds of V are left out in r²SCAN+U, and one of them might lower the mixture."], "on_the_method": {"known_error": "We have no test on magnets or on bands as narrow as its holes', whose masses depend strongly on the functional and the U, and whose real carriers often hop as small polarons."}}, "run_times": {"this_property": ["r²SCAN+U single point with band energies, 5 runs (8 atoms, 480 k-points, spin-polarised): from 8 s (bands at 291 k-points) to 26 s (bands at 320 k-points) on 16 vCPUs, summing to 93 s.", "r²SCAN+U single point with band energies (8 atoms, 480 k-points, bands at 1 k-point, spin-polarised): 17 s on 4 vCPUs (AMD EPYC).", "BoltzTraP2, band interpolation and Boltzmann transport (8 atoms, 14 bands, 621 irreducible k-points): 14 s on 4 vCPUs (Intel Xeon).", "Together these used 27 vCPU-minutes."]}}